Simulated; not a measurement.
{"formula": "Mg2SiO4", "space_group": "Pnma", "property": "the elastic constants, and the bulk, shear and Young's moduli, in HSE06+D3", "method": {"name": "small strains in HSE06, starting from the crystal as relaxed in HSE06+D3", "program": "dft", "run_in": "HSE06+D3", "as_run": ["The DFT code strained the relaxed crystal in HSE06+D3. Its stresses are corrected for a coarse k-mesh by runs of r²SCAN+rVV10."], "in_general": "The crystal is relaxed in HSE06, with D3 dispersion if its ground state is in HSE06+D3 or has layers, chains or molecules, and strained slightly along each independent direction, in its magnetic order. Each cell's atoms are relaxed on a coarse k-mesh, and r²SCAN's change of stress on a fine one corrects for that, except in magnetic, correlated or nearly gapless insulators. The moduli are Hill's means at 0 K. The DFT code relaxes the crystal and each strained cell's atoms, and gives the stresses. Our own scripts combine them and fit the constants."}, "notes": ["The DFT code strained the relaxed crystal in HSE06+D3. Its stresses are corrected for a coarse k-mesh by runs of r²SCAN+rVV10."], "values": {"bulk_modulus_in_HSE06+D3_in_GPa": 140, "shear_modulus_in_HSE06+D3_in_GPa": 88, "Young's_modulus_in_HSE06+D3_in_GPa": 218}, "structure": {"cell": {"a": 10.069, "b": 5.916, "c": 4.717}, "sites": [["Mg", "4a", 0, 0, 0], ["Mg", "4c", 0.2236, 0.25, 0.4908], ["Si", "4c", 0.4059, 0.25, 0.9259], ["O", "4c", 0.0543, 0.25, 0.7223], ["O", "4c", 0.4084, 0.25, 0.2668], ["O", "8d", 0.1636, 0.5316, 0.2753]], "relaxed_in": "HSE06+D3", "starting_structure": "a measured one from the Crystallography Open Database"}, "notes_on_the_results": {"notes": ["Elastic constants in GPa (atoms relaxed under strains of about 1%, x along a and y in the plane of a and b): C₁₁ = 216, C₁₂ = 78.2, C₁₃ = 75.4, C₂₂ = 251, C₂₃ = 76.6, C₃₃ = 350, C₄₄ = 87.7, C₅₅ = 89.3, C₆₆ = 74.6.", "A polycrystal, by Hill's mean: bulk modulus 140 GPa, shear modulus 88.0 GPa, Young's modulus 218 GPa, Poisson's ratio 0.24.", "Held at the hybrid's lattice and not its own, and with its atoms relaxed, r²SCAN+rVV10 gives a bulk modulus of 147 GPa and a shear modulus of 89.9 GPa."]}, "run_times": {"this_calculation": ["r²SCAN+rVV10 relaxation in a fixed cell for the elastic constants, 7 runs (28 atoms, 90 k-points, 5 steps): 33 s to 2.4 min each on 16 vCPUs, summing to 6.4 min.", "HSE06+D3 relaxation in a fixed cell for the elastic constants, 6 runs (28 atoms, 18 k-points): from 1.9 min (3 steps) to 4.1 min (4 steps) on 16 vCPUs, summing to 15 min.", "r²SCAN+rVV10 single point for the elastic constants, 6 runs (28 atoms, 18 k-points): 14 to 23 s each on 4 vCPUs (Intel Xeon), summing to 2.1 min.", "r²SCAN+rVV10 single point for the elastic constants, 6 runs (28 atoms, 90 k-points): 7 to 20 s each on 16 vCPUs, summing to 60 s.", "Together these used 6.1 vCPU-hours."]}}